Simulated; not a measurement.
{"property": "hyperfine couplings of a paramagnetic defect, as ESR and ENDOR would see them", "host": "wurtzite AlN", "formula": "AlN", "defect": "Na on a site of Al", "symbol": "Na_Al", "charge": 1, "spin_S": "3/2", "method": "Every coupling is calculated by DFT, and not measured, in the plane-wave PAW program VASP 6.6.1 (a patched build), with the tensors as in Szász, Hornos, Marsman and Gali (Phys. Rev. B 88, 075202). Each is under its method's name: the screened hybrid HSE06; DD-PBE0, an unscreened hybrid with a share of 1/ε∞ = 0.236 of exact exchange (with ε∞ from r²SCAN in our DFT code); the meta-GGA r²SCAN; or the GGA PBEsol. With less exact exchange a trapped carrier tends to spread further. The cell has 160 sites, on r²SCAN's lattice from our DFT code, with the Γ point alone, a cutoff of 400 eV and the PAW files Al_GW, N and Na_pv. The starting structure and the spin came from an earlier search over sites, shapes and spins, in r²SCAN and HSE06 in our DFT code. HSE06 relaxed it at that spin, aiming at forces under 0.05 eV/Å. Each method was then made self-consistent at that one structure and spin, from HSE06's orbitals. To show the one k-point's error, which is probably smaller in the hybrids, PBEsol was also run on a 2×2×2 Monkhorst–Pack mesh. The contact term includes VASP's perturbative term for the core's polarisation at N, which VASP finds with a GGA's potential in every method. It leaves out the frozen core's polarisation at Al and Na. No zero-field splitting is given, since this method can't give one for spins on heavier atoms or on separate anions. The calculation is scalar-relativistic, with no spin–orbit coupling, and so has no g shift and no orbital term. It has no vibrations either. Nuclear spins, moments and abundances are from EasySpin's table, after Stone (IAEA INDC(NDS)-0658 and 0650).", "lab_check": "For nuclei other than transition-metal guests' own, the method passed its check against 73 measured couplings of 45 centres: HSE06's median error in a coupling's size was 7%, with 65 within 30%. DD-PBE0's was 7%, r²SCAN's 10% and PBEsol's 19%. HSE06's median error in 16 measured quadrupole couplings' sizes was 8%, and 58 of 71 centres had the point group of their source's model. Signs weren't checked, and many of the measured values were read from abstracts or from others' tables. Another 8 measured centres have no finished calculation.", "known_error": "In tests in HSE06 on a few centres, the largest coupling of the atom with the most spin changed by up to 7% in a cell twice as large (5 centres, in SiC, AlN, Si₃N₄ and HfO₂), by up to 3% with a higher cutoff and finer grids (9 centres), and by under 1% when relaxed further (10). In the first two of those tests, weaker couplings changed by up to 11% and 6%. All of those were at the Γ point. For five more centres in smaller cells of InGaZnO₄, In₂O₃ and ZnO, three of them at a mean-value point, the higher cutoff and finer grids changed none by over 4%. In narrower gaps the spin reaches further, and the errors are larger: for Se⁺ in Si, in PBEsol, 512 sites on a mesh changed the nearest Si's coupling by about 20%, and a weaker one by over a factor of two. Each PAW file was tested on a few small radicals or free ions, against all-electron X2C in PySCF in the same functional, with the coupling's operator by our own code. Each isotope below has VASP's error in a for the worst test with s-like spin, and for the worst with pure p or d spin, whose a comes from polarisation alone, where there was such a test. Those errors are percentages of the all-electron HSE06 value, and a positive one lies on the side away from zero. With p or d spin, much of r²SCAN's and PBEsol's difference from HSE06 in a is this error in the core's treatment, so b and the atoms' spins compare the functionals more fairly. The field gradients weren't tested in that way. Quadrupole couplings of B, Zn, Ga, Ge and In may be somewhat off. Searching 47 defects again, with three times the random moves, found a state that was over 0.1 eV lower at 5 of their 154 stable charges (3%), all in oxides.", "definitions": "Couplings are for H = S·A·I, with the state's whole spin S, and include the sign of the isotope's magnetic moment. The isotropic part a is the contact term. The axial part b is half of the dipolar principal value of largest size, so an axial tensor has a + 2b along its axis and a − b across it. At g = 2, 28.0 MHz splits a line by 1 mT. Vzz is the electric field gradient's principal value of largest size, and η is |Vxx − Vyy|/|Vzz|. In the methods other than HSE06, b and Vzz are from the principal values whose axes lie nearest to HSE06's. An atom's spin is the net spin, in electrons, of all the space that is nearer to it than to any other atom, so a vacancy's is shared among its neighbours. The parts by angular momentum are those within its PAW sphere, which misses much of a diffuse orbital and can take in some of a neighbour's. Places are in Å from the defect's middle. They and the axes are in the Cartesian frame of the primitive cell below. A small v is a vacancy.", "notes": ["Another state, with Sz = 1/2, was relaxed too, and in HSE06 lies 0.06 eV above this one. That one has opposed spins, and so is a mixture of spin states, whose own energies usually lie further apart.", "The quadrupole coupling of Al may be somewhat too small, through its PAW file."], "structure_in_HSE06": {"in_words": "One Na lies on a 4-fold site of Al, with 4 N at 2.19 to 2.22 Å.", "atoms_as_element_x_y_z_spin": ["Na 0.00 0.00 0.00 0.08", "N 1.83 -1.07 -0.56 0.73", "N -1.84 -1.06 -0.56 0.73", "N 0.00 2.12 -0.56 0.73", "N 0.00 0.00 2.22 0.30"]}, "spin_on_all_atoms_by_element": {"HSE06": {"Al": -0.01, "N": 2.93, "Na": 0.08}, "DD-PBE0": {"Al": -0.01, "N": 2.93, "Na": 0.08}, "r²SCAN": {"Al": -0.01, "N": 2.94, "Na": 0.08}, "PBEsol": {"Al": 0.05, "N": 2.87, "Na": 0.08}, "PBEsol on the mesh": {"Al": 0.06, "N": 2.87, "Na": 0.08}}, "isotopes": {"²³Na": {"I": "3/2", "γ/2π_MHz/T": 11.269, "Q_barn": 0.104, "natural_abundance_percent": 100.0, "tests_on_radicals": {"with s-like spin": {"all_electron_a_in_HSE06_MHz": 877, "VASP's_error_percent": {"HSE06": -3, "r²SCAN": -13, "PBEsol": -3}}}}, "¹⁴N": {"I": "1", "γ/2π_MHz/T": 3.078, "Q_barn": 0.02044, "natural_abundance_percent": 99.632, "tests_on_radicals": {"with s-like spin": {"all_electron_a_in_HSE06_MHz": 127, "VASP's_error_percent": {"HSE06": 2, "r²SCAN": 13, "PBEsol": 5}}, "with pure p spin": {"all_electron_a_in_HSE06_MHz": 26.2, "VASP's_error_percent": {"HSE06": 6, "r²SCAN": 67, "PBEsol": 22}}, "VASP's_error_in_b_in_HSE06_percent": 3}}, "²⁷Al": {"I": "5/2", "γ/2π_MHz/T": 11.103, "Q_barn": 0.1466, "natural_abundance_percent": 100.0, "tests_on_radicals": {"with s-like spin": {"all_electron_a_in_HSE06_MHz": 640, "VASP's_error_percent": {"HSE06": -1, "r²SCAN": -5, "PBEsol": 0}}, "with pure p spin": {"all_electron_a_in_HSE06_MHz": -118, "VASP's_error_percent": {"HSE06": 4, "r²SCAN": 11, "PBEsol": -4}}, "VASP's_error_in_b_in_HSE06_percent": 0}}}, "about_the_shells": "No symmetry was imposed on the runs. The approximate point group has those of the crystal's operations that keep the nearby atoms within 0.07 Å (0.2 Å in a flexible network, if its bonds match), and the main spins and their couplings within 15%, in HSE06 or on a mesh if one was run. Spins and tensors are averaged over it, since the supercell and its k-point often have less symmetry than the defect. Where they split like nuclei by more than that, the group found is too low. A shell is the nuclei of one element that lie about as far from the defect's middle and whose principal values match within about 5% of the largest, by symmetry or by chance. Its values are their mean, and its place, neighbours and axis are those of one of them. Only the defect's own atoms, those with the most spin and the most strongly coupled are given, and none that lies nearly as close to the defect's image in the next cell. The values are for one frozen structure, whose spin can be gathered on fewer atoms than ESR finds. A real centre that hops or tunnels between like distortions shows their average, and one on another of the host's sites may differ.", "approximate_point_group": "C3v", "shells": [{"nucleus": "²³Na", "count": 1, "role": "the defect's own", "place_Å": "0.00 0.00 0.00", "from_the_nearest_atom_with_the_most_spin_Å": 2.19, "neighbours": "4 N at 2.19 to 2.22 Å", "spin_on_each_atom": {"HSE06": 0.077, "DD-PBE0": 0.077, "r²SCAN": 0.077, "PBEsol": 0.076, "PBEsol on the mesh": 0.078}, "spin_in_its_sphere_in_HSE06": {"s": -0.008, "p": 0.034}, "isotropic_a_MHz": {"HSE06": -20.2, "DD-PBE0": -20.2, "r²SCAN": -17.5, "PBEsol": -13.0, "PBEsol on the mesh": -11.9}, "axial_b_MHz": {"HSE06": -2.58, "DD-PBE0": -2.57, "r²SCAN": -2.35, "PBEsol": -1.93, "PBEsol on the mesh": -1.87}, "principal_values_in_HSE06_MHz": [-25.3, -17.6, -17.6], "axis_of_b_in_HSE06": "0.00 0.00 1.00", "quadrupole_coupling_eQVzz/h_MHz": {"HSE06": -2.17, "DD-PBE0": -2.14, "r²SCAN": -1.51, "PBEsol": -0.62, "PBEsol on the mesh": -0.59}, "η_in_HSE06": 0.0}, {"nucleus": "¹⁴N", "count": 3, "role": "the one with the most spin in HSE06", "place_Å": "-1.84 -1.06 -0.56", "neighbours": "3 Al at 1.88 to 1.91 Å and 1 Na at 2.19 Å", "spin_on_each_atom": {"HSE06": 0.726, "DD-PBE0": 0.724, "r²SCAN": 0.679, "PBEsol": 0.58, "PBEsol on the mesh": 0.586}, "spin_in_its_sphere_in_HSE06": {"s": 0.016, "p": 0.475}, "isotropic_a_MHz": {"HSE06": 6.27, "DD-PBE0": 6.09, "r²SCAN": 12.8, "PBEsol": 4.16, "PBEsol on the mesh": 4.18}, "core's_part_of_a_in_HSE06_MHz": -11.4, "axial_b_MHz": {"HSE06": 11.4, "DD-PBE0": 11.4, "r²SCAN": 10.9, "PBEsol": 8.94, "PBEsol on the mesh": 9.07}, "principal_values_in_HSE06_MHz": [29.1, -5.19, -5.17], "axis_of_b_in_HSE06": "0.81 0.47 0.35", "quadrupole_coupling_eQVzz/h_MHz": {"HSE06": 5.12, "DD-PBE0": 5.11, "r²SCAN": 4.71, "PBEsol": 3.82, "PBEsol on the mesh": 3.9}, "η_in_HSE06": 0.02}, {"nucleus": "¹⁴N", "count": 1, "place_Å": "0.00 0.00 2.22", "from_the_nearest_atom_with_the_most_spin_Å": 3.49, "neighbours": "3 Al at 1.86 Å and 1 Na at 2.22 Å", "spin_on_each_atom": {"HSE06": 0.296, "DD-PBE0": 0.297, "r²SCAN": 0.328, "PBEsol": 0.352, "PBEsol on the mesh": 0.356}, "spin_in_its_sphere_in_HSE06": {"s": 0.009, "p": 0.203}, "isotropic_a_MHz": {"HSE06": 4.39, "DD-PBE0": 4.22, "r²SCAN": 6.71, "PBEsol": 3.03, "PBEsol on the mesh": 3.21}, "core's_part_of_a_in_HSE06_MHz": -4.91, "axial_b_MHz": {"HSE06": 4.71, "DD-PBE0": 4.74, "r²SCAN": 5.19, "PBEsol": 5.34, "PBEsol on the mesh": 5.41}, "principal_values_in_HSE06_MHz": [13.8, -0.32, -0.32], "axis_of_b_in_HSE06": "0.00 0.00 1.00", "quadrupole_coupling_eQVzz/h_MHz": {"HSE06": 1.73, "DD-PBE0": 1.74, "r²SCAN": 1.95, "PBEsol": 2.17, "PBEsol on the mesh": 2.18}, "η_in_HSE06": 0.0}, {"nucleus": "²⁷Al", "count": 6, "place_Å": "1.62 2.75 0.17", "from_the_nearest_atom_with_the_most_spin_Å": 1.88, "neighbours": "4 N at 1.87 to 1.88 Å", "spin_on_each_atom": {"HSE06": -0.003, "DD-PBE0": -0.003, "r²SCAN": -0.004, "PBEsol": 0.0, "PBEsol on the mesh": 0.0}, "spin_in_its_sphere_in_HSE06": {"s": -0.003, "p": -0.005, "d": 0.004}, "isotropic_a_MHz": {"HSE06": -9.16, "DD-PBE0": -9.1, "r²SCAN": -8.94, "PBEsol": -7.3, "PBEsol on the mesh": -7.05}, "axial_b_MHz": {"HSE06": 0.31, "DD-PBE0": 0.31, "r²SCAN": 0.24, "PBEsol": 0.26, "PBEsol on the mesh": 0.25}, "principal_values_in_HSE06_MHz": [-9.53, -9.41, -8.53], "axis_of_b_in_HSE06": "0.84 0.39 0.38", "quadrupole_coupling_eQVzz/h_MHz": {"HSE06": 3.72, "DD-PBE0": 3.71, "r²SCAN": 3.25, "PBEsol": 2.93, "PBEsol on the mesh": 2.9}, "η_in_HSE06": 0.81}, {"nucleus": "²⁷Al", "count": 3, "place_Å": "-1.59 -0.92 -2.44", "from_the_nearest_atom_with_the_most_spin_Å": 1.91, "neighbours": "4 N at 1.87 to 1.91 Å", "spin_on_each_atom": {"HSE06": 0.001, "DD-PBE0": 0.001, "r²SCAN": -0.001, "PBEsol": 0.003, "PBEsol on the mesh": 0.003}, "spin_in_its_sphere_in_HSE06": {"s": -0.003, "p": -0.004, "d": 0.004}, "isotropic_a_MHz": {"HSE06": -7.86, "DD-PBE0": -7.81, "r²SCAN": -7.81, "PBEsol": -6.27, "PBEsol on the mesh": -6.38}, "axial_b_MHz": {"HSE06": 0.4, "DD-PBE0": 0.4, "r²SCAN": 0.32, "PBEsol": 0.32, "PBEsol on the mesh": 0.32}, "principal_values_in_HSE06_MHz": [-8.29, -8.24, -7.06], "axis_of_b_in_HSE06": "-0.29 -0.17 0.94", "quadrupole_coupling_eQVzz/h_MHz": {"HSE06": 6.04, "DD-PBE0": 6.03, "r²SCAN": 5.53, "PBEsol": 5.05, "PBEsol on the mesh": 5.03}, "η_in_HSE06": 0.42}, {"nucleus": "²⁷Al", "count": 3, "place_Å": "1.56 -0.91 2.65", "from_the_nearest_atom_with_the_most_spin_Å": 3.22, "neighbours": "4 N at 1.86 to 1.90 Å", "spin_on_each_atom": {"HSE06": -0.003, "DD-PBE0": -0.003, "r²SCAN": -0.002, "PBEsol": 0.001, "PBEsol on the mesh": 0.001}, "spin_in_its_sphere_in_HSE06": {"s": -0.001, "p": -0.002, "d": 0.001}, "isotropic_a_MHz": {"HSE06": -3.72, "DD-PBE0": -3.71, "r²SCAN": -4.35, "PBEsol": -4.23, "PBEsol on the mesh": -4.17}, "axial_b_MHz": {"HSE06": 0.21, "DD-PBE0": 0.22, "r²SCAN": 0.22, "PBEsol": 0.27, "PBEsol on the mesh": 0.28}, "principal_values_in_HSE06_MHz": [-4.09, -3.79, -3.29], "axis_of_b_in_HSE06": "0.82 -0.47 0.32", "quadrupole_coupling_eQVzz/h_MHz": {"HSE06": -2.88, "DD-PBE0": -2.87, "r²SCAN": -2.73, "PBEsol": -2.77, "PBEsol on the mesh": -2.71}, "η_in_HSE06": 0.38}, {"nucleus": "¹⁴N", "count": 6, "place_Å": "-4.68 -0.91 -0.46", "from_the_nearest_atom_with_the_most_spin_Å": 2.85, "neighbours": "4 Al at 1.87 to 1.90 Å", "spin_on_each_atom": {"HSE06": 0.044, "DD-PBE0": 0.045, "r²SCAN": 0.051, "PBEsol": 0.06, "PBEsol on the mesh": 0.056}, "spin_in_its_sphere_in_HSE06": {"s": 0.002, "p": 0.034}, "isotropic_a_MHz": {"HSE06": 1.02, "DD-PBE0": 1.0, "r²SCAN": 1.37, "PBEsol": 0.66, "PBEsol on the mesh": 0.78}, "core's_part_of_a_in_HSE06_MHz": -0.82, "axial_b_MHz": {"HSE06": 0.88, "DD-PBE0": 0.89, "r²SCAN": 0.99, "PBEsol": 1.08, "PBEsol on the mesh": 1.01}, "principal_values_in_HSE06_MHz": [2.79, 0.14, 0.13], "axis_of_b_in_HSE06": "1.00 -0.05 -0.02", "quadrupole_coupling_eQVzz/h_MHz": {"HSE06": -0.07, "DD-PBE0": -0.07, "r²SCAN": -0.08, "PBEsol": -0.11, "PBEsol on the mesh": -0.09}}, {"nucleus": "¹⁴N", "count": 3, "place_Å": "1.57 -0.91 4.55", "from_the_nearest_atom_with_the_most_spin_Å": 5.12, "neighbours": "4 Al at 1.88 to 1.90 Å", "spin_on_each_atom": {"HSE06": 0.018, "DD-PBE0": 0.018, "r²SCAN": 0.026, "PBEsol": 0.038, "PBEsol on the mesh": 0.036}, "spin_in_its_sphere_in_HSE06": {"s": 0.001, "p": 0.013}, "isotropic_a_MHz": {"HSE06": 0.27, "DD-PBE0": 0.27, "r²SCAN": 0.57, "PBEsol": 0.34, "PBEsol on the mesh": 0.33}, "core's_part_of_a_in_HSE06_MHz": -0.33, "axial_b_MHz": {"HSE06": 0.36, "DD-PBE0": 0.37, "r²SCAN": 0.51, "PBEsol": 0.68, "PBEsol on the mesh": 0.65}, "principal_values_in_HSE06_MHz": [1.0, -0.1, -0.09], "axis_of_b_in_HSE06": "0.48 -0.28 0.83", "quadrupole_coupling_eQVzz/h_MHz": {"HSE06": 0.06, "DD-PBE0": 0.06, "r²SCAN": 0.08, "PBEsol": -0.09, "PBEsol on the mesh": -0.07}}], "agreement_between_methods": {"about": "Each is against HSE06. The overlap is 1 − Σ|s − s′|/Σ(|s| + |s′|) over all atoms, and is 1 where their spins are the same. The counts and the mean are over the shells above that have a principal value of 5 MHz or more in HSE06, and the mean is of the changes' sizes, in the principal value whose axis lies nearest to that of HSE06's largest. DD-PBE0 has nearly HSE06's share of exact exchange in this host, so their agreement is little test.", "DD-PBE0": {"overlap_of_the_atoms'_spins": 1.0, "shells_with_the_same_sign_of_a": "5 of 5", "same_strongest_shell": true, "mean_change_in_the_largest_principal_value_percent": 1}, "r²SCAN": {"overlap_of_the_atoms'_spins": 0.95, "shells_with_the_same_sign_of_a": "5 of 5", "same_strongest_shell": true, "mean_change_in_the_largest_principal_value_percent": 12}, "PBEsol": {"overlap_of_the_atoms'_spins": 0.86, "shells_with_the_same_sign_of_a": "5 of 5", "same_strongest_shell": true, "mean_change_in_the_largest_principal_value_percent": 20}}, "host_crystal": {"space_group": "P6_3mc", "primitive_cell_Å": ["3.1071 0.0000 0.0000", "-1.5536 2.6908 0.0000", "0.0000 0.0000 4.9789"], "supercell_matrix": [[-4, 0, 0], [1, -2, 2], [2, 5, 0]], "nearest_image_Å": 12.4}, "run_times": ["a rough start in PBEsol or PBEsol+U, an HSE06 relaxation, and the couplings in HSE06 and then in the three other methods, and in PBEsol on a mesh, in VASP (160 atoms): 3,417 s on 16 vCPUs (AMD EPYC).", "a rough start in PBEsol or PBEsol+U and an HSE06 relaxation of the other state, in VASP (160 atoms): 1,225 s on 16 vCPUs (AMD EPYC)."]}